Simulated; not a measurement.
{"formula": "Cs2ThPuS4", "space_group": "P2/m", "property": "band gap", "method": {"name": "HSE06, without phonons or spin–orbit coupling", "program": "dft", "known_error": "In our tests HSE06 left no gap in two magnets that are measured to have one of about 1 eV or more."}, "notes": ["The calculation keeps the crystal's symmetry, so it could miss a gap that needs orbitals or charges to order, or atoms to pair.", "The remaining notes are on the crystal's structure and ground state.", "A partly filled 5f shell has several states in r²SCAN, and a calculation can end in one that is up to 0.1 eV per atom above the lowest, with another gap and another ranking of the magnetic orders. In our tests, r²SCAN's volumes for metals with moments on plutonium ran from 6% too small to 10% too large.", "The ground state's moments on plutonium are the spins alone, without the orbital moments that spin–orbit coupling brings. The real moments on plutonium, and their order, may be quite different, and in many such metals they vanish.", "DFT can miss strong correlation in the 5f bands of plutonium, so the real states at the Fermi level may be quite different.", "r²SCAN+rVV10 can give a metal moments that are too large, or that the real one lacks, and can choose the wrong order."], "caution": "The crystal's structure or ground state is in some doubt; see the notes after the results.", "structure": {"cell": {"a": 7.244, "b": 4.185, "c": 8.391, "beta": 106.66}, "sites": [["Cs", "1a", 0, 0, 0], ["Cs", "1e", 0.5, 0.5, 0], ["Th", "1f", 0, 0.5, 0.5], ["Pu", "1g", 0.5, 0, 0.5], ["S", "2m", 0.2245, 0, 0.6883], ["S", "2n", 0.2634, 0.5, 0.3139]], "relaxed_in": "r²SCAN+rVV10", "starting_structure": "a calculated one from the Alexandria database"}, "values": {"band_gap_eV": 0.0}, "ground_state": {"method": "r²SCAN+rVV10", "program": "dft", "energy_above_hull_meV_per_atom": 26, "band_gap_eV": 0.0, "band_gap_with_spin_orbit_eV": 0.0, "magnetic_order": "antiferromagnetic"}, "notes_on_the_results": {"notes": ["The remaining notes are on the crystal's structure and ground state.", "Spin–orbit coupling takes the ground state's density of states at the Fermi level from 0.40 to 0.66 per eV per atom. So large a change may come from a sharp peak, and is then unreliable."]}, "run_times": {"this_property": ["HSE06 single point with band energies, 2 runs (16 atoms, 32 k-points, bands at 7 k-points, spin-polarised): 15 to 44 min each on 32 vCPUs.", "PBEsol+U single point, 3 runs (16 atoms, 6 k-points, spin-polarised): 17 to 27 s each on 4 vCPUs (Intel Xeon), summing to 64 s.", "PBEsol+U search for the lowest filling of the orbitals (16 atoms, 6 k-points, spin-polarised, light settings): 49 s on 4 vCPUs (Intel Xeon).", "HSE06 single point with band energies, with its SCF unconverged, 4 runs (16 atoms, 32 k-points, bands at 7 k-points, spin-polarised): 3.9 to 7.3 min each on 32 vCPUs (Intel Xeon), summing to 22 min.", "Together these used 44 vCPU-hours."]}}